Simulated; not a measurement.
{"material": "amorphous La₀.₈Hf₀.₂O₀.₉₇N₀.₄₂ on 4H-SiC", "family": "amorphous insulators on GaN and silicon carbide", "design": {"channel": "4H-SiC", "host": "La", "guest": "Hf", "share": 0.2, "nitrogen": 0.3}, "what": "one periodic stack of amorphous La₀.₈Hf₀.₂O₀.₉₇N₀.₄₂ and 4H-SiC(0001), with two interfaces", "formula": "Hf7La28C120H24N18O41Si120", "method": "Quenched from the melt with the learned potential PET-MAD, and partly relaxed in r²SCAN with the channel's inner planes held. The barriers use this stack's line-up, HSE06 edges for the channel, and dielectric-dependent PBE0 edges for the vibrating glass. The channel is two mirrored halves, whose backs are capped with hydrogen and face each other across a gap.", "check_against_measurements": {"summary": "Barriers for holes were compared with 18 photoemission values from three groups, mostly of simple oxides on GaN. A change of insulator within one group's values was 0.63 eV off, against 1.03 eV for predicting no change, but among the metal oxides alone it was hardly better than predicting no change. Barriers for electrons failed the same check (1.6 eV off, no better than no change), and oxynitrides, the interface's own dipole and the other properties are unchecked.", "properties": {"barrier for holes": {"bar": "missed, with an error in a change of 0.63 eV, where 0.5 was allowed and predicting no change gives 1.03", "least_change_taken_as_resolved": "0.65 eV"}}, "failed": {"barrier for electrons": "an error in a change of 1.63 eV, against a bar of 0.50 and 1.60 for predicting no change"}}, "known_limit": "Against 12 measured cases on GaN and SiC, ten of this method's conduction edges were within about 0.8 eV, as often high as low. MgO's was about 3 eV too low, and that of an oxide of Al and Ti 1.5 eV too high. So a change in the barrier for electrons between insulators was no better than predicting none.", "caveats": ["By our own rule, a cell is partly crystallised if its cations' strongest Bragg peak is over half a perfect crystal's. Glassy ones have 0.15 to 0.4 of it, and some lie between.", "The hybrid's gaps of these glasses can miss those of real films by about 2 eV either way. Silica's is 9.9 eV against a measured 8.9 (Afanas'ev and Stesmans, 2000), and MgO's barriers on GaN are 2.3 eV for holes and 0.1 for electrons, against a measured 1.2 and 2.8 (Supardan and colleagues, 2019)."], "quench_ps": 13.8, "partly_crystallised": false, "strongest_bragg_peak_of_the_cations": 0.411, "barriers_ev": {"electrons": -0.474, "holes": 0.699}, "r2scan_gap_at_one_k_point_ev": 1.68, "largest_force_left_ev_angstrom": 0.38, "structure_from_learned_potential": {"lattice_angstrom": [[9.228, 5.328, 0.0], [-9.228, 5.328, 0.0], [0.0, 0.0, 46.361]], "sites_fractional": [["Si", 0.0307, 0.5113, 0.5894], ["Si", 0.1695, 0.8412, 0.5903], ["Si", 0.9996, 0.0012, 0.5949], ["Si", 0.1662, 0.3354, 0.584], ["Si", 0.3072, 0.6476, 0.5906], ["Si", 0.3408, 0.1693, 0.5934], ["Si", 0.4966, 0.4991, 0.5906], ["Si", 0.6647, 0.8313, 0.5938], ["Si", 0.4983, 0.9969, 0.5932], ["Si", 0.6736, 0.3366, 0.5917], ["Si", 0.838, 0.6653, 0.5937], ["Si", 0.8377, 0.173, 0.5923], ["C", 0.17, 0.68, 0.5737], ["C", 0.3377, 0.0044, 0.5777], ["C", 0.1688, 0.1669, 0.5788], ["C", 0.3333, 0.5, 0.5752], ["C", 0.4921, 0.8242, 0.5805], ["C", 0.5052, 0.3363, 0.5779], ["C", 0.6684, 0.6659, 0.5791], ["C", 0.8325, 0.0015, 0.5795], ["C", 0.6673, 0.1653, 0.5788], ["C", 0.8455, 0.5017, 0.5793], ["C", 0.9993, 0.8366, 0.5784], ["C", 0.0001, 0.3336, 0.5754], ["Si", 0.1671, 0.6694, 0.535], ["Si", 0.3346, 0.0011, 0.5372], ["Si", 0.1668, 0.1658, 0.537], ["Si", 0.3341, 0.5008, 0.5353], ["Si", 0.4979, 0.8313, 0.5381], ["Si", 0.5011, 0.3335, 0.5372], ["Si", 0.6676, 0.667, 0.5377], ["Si", 0.833, 0.9997, 0.538], ["Si", 0.6663, 0.1659, 0.5376], ["Si", 0.8361, 0.5008, 0.5376], ["Si", 0.9991, 0.8338, 0.5376], ["Si", 0.9989, 0.3329, 0.5354], ["C", 0.1667, 0.5, 0.5233], ["C", 0.3333, 0.8333, 0.5233], ["C", 0.1667, 1.0, 0.5233], ["C", 0.3333, 0.3333, 0.5233], ["C", 0.5, 0.6667, 0.5233], ["C", 0.5, 0.1667, 0.5233], ["C", 0.6667, 0.5, 0.5233], ["C", 0.8333, 0.8333, 0.5233], ["C", 0.6667, 1.0, 0.5233], ["C", 0.8333, 0.3333, 0.5233], ["C", 0.0, 0.6667, 0.5233], ["C", 0.0, 0.1667, 0.5233], ["Si", 0.1667, 0.5, 0.4825], ["Si", 0.3333, 0.8333, 0.4825], ["Si", 0.1667, 1.0, 0.4825], ["Si", 0.3333, 0.3333, 0.4825], ["Si", 0.5, 0.6667, 0.4825], ["Si", 0.5, 0.1667, 0.4825], ["Si", 0.6667, 0.5, 0.4825], ["Si", 0.8333, 0.8333, 0.4825], ["Si", 0.6667, 1.0, 0.4825], ["Si", 0.8333, 0.3333, 0.4825], ["Si", 0.0, 0.6667, 0.4825], ["Si", 0.0, 0.1667, 0.4825], ["C", 0.1667, 0.6667, 0.4689], ["C", 0.3333, 0.0, 0.4689], ["C", 0.1667, 0.1667, 0.4689], ["C", 0.3333, 0.5, 0.4689], ["C", 0.5, 0.8333, 0.4689], ["C", 0.5, 0.3333, 0.4689], ["C", 0.6667, 0.6667, 0.4689], ["C", 0.8333, 0.0, 0.4689], ["C", 0.6667, 0.1667, 0.4689], ["C", 0.8333, 0.5, 0.4689], ["C", 0.0, 0.8333, 0.4689], ["C", 0.0, 0.3333, 0.4689], ["Si", 0.1667, 0.6667, 0.4282], ["Si", 0.3333, 0.0, 0.4282], ["Si", 0.1667, 0.1667, 0.4282], ["Si", 0.3333, 0.5, 0.4282], ["Si", 0.5, 0.8333, 0.4282], ["Si", 0.5, 0.3333, 0.4282], ["Si", 0.6667, 0.6667, 0.4282], ["Si", 0.8333, 0.0, 0.4282], ["Si", 0.6667, 0.1667, 0.4282], ["Si", 0.8333, 0.5, 0.4282], ["Si", 0.0, 0.8333, 0.4282], ["Si", 0.0, 0.3333, 0.4282], ["C", 1.0, 0.5, 0.4147], ["C", 0.1667, 0.8333, 0.4147], ["C", 0.0, 0.0, 0.4147], ["C", 0.1667, 0.3333, 0.4147], ["C", 0.3333, 0.6667, 0.4147], ["C", 0.3333, 0.1667, 0.4147], ["C", 0.5, 0.5, 0.4147], ["C", 0.6667, 0.8333, 0.4147], ["C", 0.5, 1.0, 0.4147], ["C", 0.6667, 0.3333, 0.4147], ["C", 0.8333, 0.6667, 0.4147], ["C", 0.8333, 0.1667, 0.4147], ["Si", 1.0, 0.5, 0.3739], ["Si", 0.1667, 0.8333, 0.3739], ["Si", 0.0, 0.0, 0.3739], ["Si", 0.1667, 0.3333, 0.3739], ["Si", 0.3333, 0.6667, 0.3739], ["Si", 0.3333, 0.1667, 0.3739], ["Si", 0.5, 0.5, 0.3739], ["Si", 0.6667, 0.8333, 0.3739], ["Si", 0.5, 1.0, 0.3739], ["Si", 0.6667, 0.3333, 0.3739], ["Si", 0.8333, 0.6667, 0.3739], ["Si", 0.8333, 0.1667, 0.3739], ["C", 0.1667, 0.6667, 0.3603], ["C", 0.3333, 0.0, 0.3603], ["C", 0.1667, 0.1667, 0.3603], ["C", 0.3333, 0.5, 0.3603], ["C", 0.5, 0.8333, 0.3603], ["C", 0.5, 0.3333, 0.3603], ["C", 0.6667, 0.6667, 0.3603], ["C", 0.8333, 0.0, 0.3603], ["C", 0.6667, 0.1667, 0.3603], ["C", 0.8333, 0.5, 0.3603], ["C", 0.0, 0.8333, 0.3603], ["C", 0.0, 0.3333, 0.3603], ["H", 0.1667, 0.6667, 0.3372], ["H", 0.3333, 0.0, 0.3372], ["H", 0.1667, 0.1667, 0.3372], ["H", 0.3333, 0.5, 0.3372], ["H", 0.5, 0.8333, 0.3372], ["H", 0.5, 0.3333, 0.3372], ["H", 0.6667, 0.6667, 0.3372], ["H", 0.8333, 0.0, 0.3372], ["H", 0.6667, 0.1667, 0.3372], ["H", 0.8333, 0.5, 0.3372], ["H", 0.0, 0.8333, 0.3372], ["H", 0.0, 0.3333, 0.3372], ["Si", 0.9862, 0.4887, 0.9965], ["Si", 0.1636, 0.8325, 0.9981], ["Si", 0.9968, 0.0016, 0.9975], ["Si", 0.1611, 0.3314, 0.9989], ["Si", 0.3268, 0.6616, 0.9981], ["Si", 0.3316, 0.1742, 0.9986], ["Si", 0.5051, 0.5029, 0.0004], ["Si", 0.6661, 0.8321, 0.0005], ["Si", 0.4919, 0.9994, 0.9984], ["Si", 0.6618, 0.3301, 0.0089], ["Si", 0.832, 0.67, 0.0007], ["Si", 0.8276, 0.1623, 0.9997], ["C", 0.1591, 0.6612, 0.0114], ["C", 0.3289, 0.0015, 0.0125], ["C", 0.1622, 0.1663, 0.0129], ["C", 0.3326, 0.4984, 0.0123], ["C", 0.4952, 0.8322, 0.012], ["C", 0.4976, 0.3346, 0.0153], ["C", 0.6669, 0.6682, 0.0148], ["C", 0.8313, 0.999, 0.0136], ["C", 0.661, 0.1619, 0.0139], ["C", 0.8298, 0.5004, 0.0139], ["C", 0.9994, 0.8355, 0.0126], ["C", 0.9944, 0.3306, 0.013], ["Si", 0.1652, 0.6653, 0.053], ["Si", 0.3319, 0.9998, 0.0535], ["Si", 0.1652, 0.166, 0.0536], ["Si", 0.333, 0.4999, 0.0536], ["Si", 0.4985, 0.8329, 0.0535], ["Si", 0.4988, 0.3335, 0.0556], ["Si", 0.6668, 0.6673, 0.0548], ["Si", 0.834, 0.0001, 0.054], ["Si", 0.6655, 0.1648, 0.0551], ["Si", 0.834, 0.5011, 0.055], ["Si", 0.0005, 0.8347, 0.0537], ["Si", 0.9997, 0.3332, 0.0537], ["C", 0.1667, 0.5, 0.0678], ["C", 0.3333, 0.8333, 0.0678], ["C", 0.1667, 1.0, 0.0678], ["C", 0.3333, 0.3333, 0.0678], ["C", 0.5, 0.6667, 0.0678], ["C", 0.5, 0.1667, 0.0678], ["C", 0.6667, 0.5, 0.0678], ["C", 0.8333, 0.8333, 0.0678], ["C", 0.6667, 1.0, 0.0678], ["C", 0.8333, 0.3333, 0.0678], ["C", 0.0, 0.6667, 0.0678], ["C", 0.0, 0.1667, 0.0678], ["Si", 0.1667, 0.5, 0.1086], ["Si", 0.3333, 0.8333, 0.1086], ["Si", 0.1667, 1.0, 0.1086], ["Si", 0.3333, 0.3333, 0.1086], ["Si", 0.5, 0.6667, 0.1086], ["Si", 0.5, 0.1667, 0.1086], ["Si", 0.6667, 0.5, 0.1086], ["Si", 0.8333, 0.8333, 0.1086], ["Si", 0.6667, 1.0, 0.1086], ["Si", 0.8333, 0.3333, 0.1086], ["Si", 0.0, 0.6667, 0.1086], ["Si", 0.0, 0.1667, 0.1086], ["C", 0.1667, 0.6667, 0.1222], ["C", 0.3333, 0.0, 0.1222], ["C", 0.1667, 0.1667, 0.1222], ["C", 0.3333, 0.5, 0.1222], ["C", 0.5, 0.8333, 0.1222], ["C", 0.5, 0.3333, 0.1222], ["C", 0.6667, 0.6667, 0.1222], ["C", 0.8333, 0.0, 0.1222], ["C", 0.6667, 0.1667, 0.1222], ["C", 0.8333, 0.5, 0.1222], ["C", 0.0, 0.8333, 0.1222], ["C", 0.0, 0.3333, 0.1222], ["Si", 0.1667, 0.6667, 0.1629], ["Si", 0.3333, 0.0, 0.1629], ["Si", 0.1667, 0.1667, 0.1629], ["Si", 0.3333, 0.5, 0.1629], ["Si", 0.5, 0.8333, 0.1629], ["Si", 0.5, 0.3333, 0.1629], ["Si", 0.6667, 0.6667, 0.1629], ["Si", 0.8333, 0.0, 0.1629], ["Si", 0.6667, 0.1667, 0.1629], ["Si", 0.8333, 0.5, 0.1629], ["Si", 0.0, 0.8333, 0.1629], ["Si", 0.0, 0.3333, 0.1629], ["C", 1.0, 0.5, 0.1764], ["C", 0.1667, 0.8333, 0.1764], ["C", 0.0, 0.0, 0.1764], ["C", 0.1667, 0.3333, 0.1764], ["C", 0.3333, 0.6667, 0.1764], ["C", 0.3333, 0.1667, 0.1764], ["C", 0.5, 0.5, 0.1764], ["C", 0.6667, 0.8333, 0.1764], ["C", 0.5, 1.0, 0.1764], ["C", 0.6667, 0.3333, 0.1764], ["C", 0.8333, 0.6667, 0.1764], ["C", 0.8333, 0.1667, 0.1764], ["Si", 1.0, 0.5, 0.2172], ["Si", 0.1667, 0.8333, 0.2172], ["Si", 0.0, 0.0, 0.2172], ["Si", 0.1667, 0.3333, 0.2172], ["Si", 0.3333, 0.6667, 0.2172], ["Si", 0.3333, 0.1667, 0.2172], ["Si", 0.5, 0.5, 0.2172], ["Si", 0.6667, 0.8333, 0.2172], ["Si", 0.5, 1.0, 0.2172], ["Si", 0.6667, 0.3333, 0.2172], ["Si", 0.8333, 0.6667, 0.2172], ["Si", 0.8333, 0.1667, 0.2172], ["C", 0.1667, 0.6667, 0.2308], ["C", 0.3333, 0.0, 0.2308], ["C", 0.1667, 0.1667, 0.2308], ["C", 0.3333, 0.5, 0.2308], ["C", 0.5, 0.8333, 0.2308], ["C", 0.5, 0.3333, 0.2308], ["C", 0.6667, 0.6667, 0.2308], ["C", 0.8333, 0.0, 0.2308], ["C", 0.6667, 0.1667, 0.2308], ["C", 0.8333, 0.5, 0.2308], ["C", 0.0, 0.8333, 0.2308], ["C", 0.0, 0.3333, 0.2308], ["H", 0.1667, 0.6667, 0.2539], ["H", 0.3333, 0.0, 0.2539], ["H", 0.1667, 0.1667, 0.2539], ["H", 0.3333, 0.5, 0.2539], ["H", 0.5, 0.8333, 0.2539], ["H", 0.5, 0.3333, 0.2539], ["H", 0.6667, 0.6667, 0.2539], ["H", 0.8333, 0.0, 0.2539], ["H", 0.6667, 0.1667, 0.2539], ["H", 0.8333, 0.5, 0.2539], ["H", 0.0, 0.8333, 0.2539], ["H", 0.0, 0.3333, 0.2539], ["N", 0.5095, 0.1974, 0.7499], ["La", 0.3113, 0.0476, 0.9326], ["O", 0.4223, 0.1582, 0.8432], ["O", 0.8073, 0.0482, 0.7232], ["O", 0.4227, 0.9797, 0.6901], ["N", 0.4937, 0.3898, 0.6922], ["O", 0.8289, 0.6371, 0.8353], ["La", 0.0152, 0.5864, 0.8073], ["La", 0.8316, 0.8123, 0.9288], ["O", 0.088, 0.218, 0.6886], ["O", 0.7451, 0.9671, 0.9128], ["La", 0.1056, 0.628, 0.9309], ["N", 0.1049, 0.6365, 0.8577], ["O", 0.5737, 0.6434, 0.9095], ["N", 0.4517, 0.7511, 0.8615], ["La", 0.5637, 0.0221, 0.7286], ["La", 0.7027, 0.4356, 0.9441], ["O", 0.6657, 0.7469, 0.8131], ["La", 0.4377, 0.5992, 0.7286], ["La", 0.6225, 0.6241, 0.661], ["O", 0.9869, 0.0015, 0.9621], ["La", 0.8317, 0.0232, 0.6616], ["O", 0.4809, 0.8067, 0.7543], ["N", 0.2419, 0.3773, 0.7487], ["Hf", 0.9969, 0.8191, 0.653], ["La", 0.5172, 0.1889, 0.6602], ["O", 0.5337, 0.5078, 0.966], ["La", 0.4774, 0.7961, 0.8039], ["N", 0.8116, 0.3229, 0.6952], ["La", 0.2696, 0.3687, 0.7989], ["La", 0.6019, 0.2706, 0.7964], ["N", 0.0207, 0.1255, 0.8195], ["O", 0.8659, 0.2067, 0.627], ["N", 0.6666, 0.0234, 0.8284], ["O", 0.2337, 0.5475, 0.8143], ["N", 0.0087, 0.01, 0.6318], ["La", 0.6946, 0.4259, 0.7247], ["N", 0.3527, 0.2126, 0.9633], ["La", 0.2986, 0.2174, 0.7219], ["N", 0.1654, 0.5426, 0.6192], ["O", 0.5242, 0.4447, 0.8014], ["La", 0.9615, 0.2027, 0.9299], ["O", 0.1667, 0.8339, 0.9626], ["Hf", 0.9705, 0.7067, 0.8705], ["La", 0.6378, 0.2586, 0.8732], ["O", 0.2739, 0.8427, 0.8052], ["O", 0.839, 0.1816, 0.8743], ["O", 0.4877, 0.0031, 0.963], ["La", 0.5964, 0.5942, 0.8632], ["N", 0.8529, 0.8235, 0.6826], ["O", 0.2005, 0.4981, 0.9035], ["O", 0.8449, 0.3508, 0.8222], ["O", 0.3235, 0.6557, 0.9624], ["La", 0.201, 0.1582, 0.8633], ["O", 0.152, 0.3332, 0.9637], ["O", 0.6689, 0.6415, 0.7457], ["O", 0.4407, 0.6763, 0.6835], ["O", 0.7926, 0.8496, 0.8657], ["O", 0.8307, 0.665, 0.9655], ["O", 0.138, 0.8692, 0.8949], ["La", 0.181, 0.9766, 0.7872], ["O", 0.0789, 0.9097, 0.8406], ["O", 0.4603, 0.493, 0.6249], ["O", 0.0681, 0.6887, 0.6732], ["O", 0.1301, 0.9966, 0.741], ["Hf", 0.2552, 0.5624, 0.8624], ["N", 0.9448, 0.4655, 0.9604], ["La", 0.3155, 0.9023, 0.8567], ["Hf", 0.8882, 0.8888, 0.8241], ["O", 0.8069, 0.1494, 0.9653], ["O", 0.164, 0.1792, 0.9085], ["Hf", 0.8699, 0.1869, 0.8324], ["La", 0.8847, 0.8787, 0.7324], ["La", 0.2268, 0.2884, 0.6461], ["O", 0.5263, 0.0209, 0.8895], ["O", 0.6702, 0.8222, 0.9654], ["La", 0.9152, 0.4582, 0.6525], ["O", 0.6857, 0.3429, 0.6269], ["N", 0.9292, 0.8173, 0.7855], ["O", 0.5149, 0.3026, 0.9057], ["O", 0.1726, 0.8386, 0.6253], ["Hf", 0.7225, 0.6193, 0.7864], ["La", 0.5159, 0.8355, 0.9347], ["La", 0.3516, 0.4122, 0.9315], ["O", 0.3248, 0.4141, 0.8546], ["Hf", 0.661, 0.945, 0.8716], ["O", 0.4944, 0.9916, 0.6284], ["La", 0.9827, 0.2848, 0.7228], ["La", 0.3166, 0.7796, 0.659], ["O", 0.6657, 0.833, 0.6291], ["N", 0.8411, 0.6559, 0.6306], ["N", 0.8385, 0.5765, 0.9022], ["N", 0.7917, 0.4797, 0.7744], ["N", 0.3434, 0.178, 0.6296]]}, "structure_after_r2scan": {"lattice_angstrom": [[9.228, 5.328, 0.0], [-9.228, 5.328, 0.0], [0.0, 0.0, 46.361]], "sites_fractional": [["Si", 0.0216, 0.5022, 0.587], ["Si", 0.17, 0.8378, 0.5903], ["Si", 0.0021, 0.002, 0.595], ["Si", 0.1663, 0.3559, 0.5871], ["Si", 0.315, 0.6467, 0.5885], ["Si", 0.3396, 0.1684, 0.5936], ["Si", 0.4959, 0.4968, 0.5903], ["Si", 0.6655, 0.8301, 0.5937], ["Si", 0.4986, 0.9967, 0.5932], ["Si", 0.6723, 0.3343, 0.5915], ["Si", 0.838, 0.6642, 0.5936], ["Si", 0.8375, 0.1703, 0.5918], ["C", 0.1697, 0.6753, 0.5746], ["C", 0.3364, 0.0028, 0.5779], ["C", 0.1691, 0.1755, 0.581], ["C", 0.3387, 0.501, 0.5737], ["C", 0.4945, 0.8256, 0.5803], ["C", 0.5048, 0.3343, 0.5781], ["C", 0.6686, 0.6649, 0.5793], ["C", 0.8331, 0.9994, 0.5796], ["C", 0.6668, 0.164, 0.5788], ["C", 0.8427, 0.5002, 0.5789], ["C", 0.0012, 0.836, 0.5786], ["C", 0.9943, 0.3285, 0.5739], ["Si", 0.1672, 0.6689, 0.5351], ["Si", 0.3343, 0.0011, 0.5373], ["Si", 0.167, 0.1687, 0.538], ["Si", 0.3349, 0.5003, 0.5347], ["Si", 0.4982, 0.8311, 0.5378], ["Si", 0.5007, 0.3329, 0.5373], ["Si", 0.6676, 0.6667, 0.5378], ["Si", 0.8332, 0.9994, 0.538], ["Si", 0.6661, 0.1656, 0.5376], ["Si", 0.8356, 0.5002, 0.5372], ["Si", 0.9995, 0.8339, 0.5377], ["Si", 0.998, 0.3314, 0.5347], ["C", 0.1667, 0.5, 0.5233], ["C", 0.3333, 0.8333, 0.5233], ["C", 0.1667, 1.0, 0.5233], ["C", 0.3333, 0.3333, 0.5233], ["C", 0.5, 0.6667, 0.5233], ["C", 0.5, 0.1667, 0.5233], ["C", 0.6667, 0.5, 0.5233], ["C", 0.8333, 0.8333, 0.5233], ["C", 0.6667, 1.0, 0.5233], ["C", 0.8333, 0.3333, 0.5233], ["C", 0.0, 0.6667, 0.5233], ["C", 0.0, 0.1667, 0.5233], ["Si", 0.1667, 0.5, 0.4825], ["Si", 0.3333, 0.8333, 0.4825], ["Si", 0.1667, 1.0, 0.4825], ["Si", 0.3333, 0.3333, 0.4825], ["Si", 0.5, 0.6667, 0.4825], ["Si", 0.5, 0.1667, 0.4825], ["Si", 0.6667, 0.5, 0.4825], ["Si", 0.8333, 0.8333, 0.4825], ["Si", 0.6667, 1.0, 0.4825], ["Si", 0.8333, 0.3333, 0.4825], ["Si", 0.0, 0.6667, 0.4825], ["Si", 0.0, 0.1667, 0.4825], ["C", 0.1667, 0.6667, 0.4689], ["C", 0.3333, 0.0, 0.4689], ["C", 0.1667, 0.1667, 0.4689], ["C", 0.3333, 0.5, 0.4689], ["C", 0.5, 0.8333, 0.4689], ["C", 0.5, 0.3333, 0.4689], ["C", 0.6667, 0.6667, 0.4689], ["C", 0.8333, 0.0, 0.4689], ["C", 0.6667, 0.1667, 0.4689], ["C", 0.8333, 0.5, 0.4689], ["C", 0.0, 0.8333, 0.4689], ["C", 0.0, 0.3333, 0.4689], ["Si", 0.1667, 0.6667, 0.4282], ["Si", 0.3333, 0.0, 0.4282], ["Si", 0.1667, 0.1667, 0.4282], ["Si", 0.3333, 0.5, 0.4282], ["Si", 0.5, 0.8333, 0.4282], ["Si", 0.5, 0.3333, 0.4282], ["Si", 0.6667, 0.6667, 0.4282], ["Si", 0.8333, 0.0, 0.4282], ["Si", 0.6667, 0.1667, 0.4282], ["Si", 0.8333, 0.5, 0.4282], ["Si", 0.0, 0.8333, 0.4282], ["Si", 0.0, 0.3333, 0.4282], ["C", 1.0, 0.5, 0.4147], ["C", 0.1667, 0.8333, 0.4147], ["C", 0.0, 0.0, 0.4147], ["C", 0.1667, 0.3333, 0.4147], ["C", 0.3333, 0.6667, 0.4147], ["C", 0.3333, 0.1667, 0.4147], ["C", 0.5, 0.5, 0.4147], ["C", 0.6667, 0.8333, 0.4147], ["C", 0.5, 1.0, 0.4147], ["C", 0.6667, 0.3333, 0.4147], ["C", 0.8333, 0.6667, 0.4147], ["C", 0.8333, 0.1667, 0.4147], ["Si", 1.0, 0.5, 0.3739], ["Si", 0.1667, 0.8333, 0.3739], ["Si", 0.0, 0.0, 0.3739], ["Si", 0.1667, 0.3333, 0.3739], ["Si", 0.3333, 0.6667, 0.3739], ["Si", 0.3333, 0.1667, 0.3739], ["Si", 0.5, 0.5, 0.3739], ["Si", 0.6667, 0.8333, 0.3739], ["Si", 0.5, 1.0, 0.3739], ["Si", 0.6667, 0.3333, 0.3739], ["Si", 0.8333, 0.6667, 0.3739], ["Si", 0.8333, 0.1667, 0.3739], ["C", 0.1667, 0.6667, 0.3603], ["C", 0.3333, 0.0, 0.3603], ["C", 0.1667, 0.1667, 0.3603], ["C", 0.3333, 0.5, 0.3603], ["C", 0.5, 0.8333, 0.3603], ["C", 0.5, 0.3333, 0.3603], ["C", 0.6667, 0.6667, 0.3603], ["C", 0.8333, 0.0, 0.3603], ["C", 0.6667, 0.1667, 0.3603], ["C", 0.8333, 0.5, 0.3603], ["C", 0.0, 0.8333, 0.3603], ["C", 0.0, 0.3333, 0.3603], ["H", 0.1667, 0.6667, 0.3372], ["H", 0.3333, 0.0, 0.3372], ["H", 0.1667, 0.1667, 0.3372], ["H", 0.3333, 0.5, 0.3372], ["H", 0.5, 0.8333, 0.3372], ["H", 0.5, 0.3333, 0.3372], ["H", 0.6667, 0.6667, 0.3372], ["H", 0.8333, 0.0, 0.3372], ["H", 0.6667, 0.1667, 0.3372], ["H", 0.8333, 0.5, 0.3372], ["H", 0.0, 0.8333, 0.3372], ["H", 0.0, 0.3333, 0.3372], ["Si", 0.987, 0.488, 0.9967], ["Si", 0.1639, 0.832, 0.9986], ["Si", 0.9978, 0.0014, 0.9981], ["Si", 0.1624, 0.3314, 0.9992], ["Si", 0.3281, 0.6619, 0.9984], ["Si", 0.3327, 0.1732, 0.9991], ["Si", 0.5056, 0.5031, 0.0008], ["Si", 0.6678, 0.8321, 0.0008], ["Si", 0.4926, 0.9988, 0.9987], ["Si", 0.6618, 0.33, 0.0101], ["Si", 0.8322, 0.67, 0.001], ["Si", 0.8286, 0.162, 0.9999], ["C", 0.1599, 0.6612, 0.0115], ["C", 0.3295, 0.0006, 0.0127], ["C", 0.1634, 0.1662, 0.0131], ["C", 0.333, 0.4984, 0.0125], ["C", 0.4967, 0.8322, 0.0121], ["C", 0.498, 0.3342, 0.0154], ["C", 0.6673, 0.668, 0.0151], ["C", 0.832, 0.9991, 0.0138], ["C", 0.6617, 0.1623, 0.0137], ["C", 0.83, 0.4997, 0.0138], ["C", 0.9999, 0.835, 0.0129], ["C", 0.9953, 0.3303, 0.0131], ["Si", 0.1653, 0.665, 0.053], ["Si", 0.3318, 0.9994, 0.0535], ["Si", 0.1653, 0.1657, 0.0536], ["Si", 0.3333, 0.5, 0.0536], ["Si", 0.4986, 0.8327, 0.0535], ["Si", 0.4987, 0.3333, 0.0558], ["Si", 0.6669, 0.6675, 0.0548], ["Si", 0.8343, 0.0001, 0.0541], ["Si", 0.6656, 0.1646, 0.0552], ["Si", 0.8339, 0.5009, 0.0552], ["Si", 0.0003, 0.8346, 0.0537], ["Si", 1.0, 0.333, 0.0537], ["C", 0.1667, 0.5, 0.0678], ["C", 0.3333, 0.8333, 0.0678], ["C", 0.1667, 1.0, 0.0678], ["C", 0.3333, 0.3333, 0.0678], ["C", 0.5, 0.6667, 0.0678], ["C", 0.5, 0.1667, 0.0678], ["C", 0.6667, 0.5, 0.0678], ["C", 0.8333, 0.8333, 0.0678], ["C", 0.6667, 1.0, 0.0678], ["C", 0.8333, 0.3333, 0.0678], ["C", 0.0, 0.6667, 0.0678], ["C", 0.0, 0.1667, 0.0678], ["Si", 0.1667, 0.5, 0.1086], ["Si", 0.3333, 0.8333, 0.1086], ["Si", 0.1667, 1.0, 0.1086], ["Si", 0.3333, 0.3333, 0.1086], ["Si", 0.5, 0.6667, 0.1086], ["Si", 0.5, 0.1667, 0.1086], ["Si", 0.6667, 0.5, 0.1086], ["Si", 0.8333, 0.8333, 0.1086], ["Si", 0.6667, 1.0, 0.1086], ["Si", 0.8333, 0.3333, 0.1086], ["Si", 0.0, 0.6667, 0.1086], ["Si", 0.0, 0.1667, 0.1086], ["C", 0.1667, 0.6667, 0.1222], ["C", 0.3333, 0.0, 0.1222], ["C", 0.1667, 0.1667, 0.1222], ["C", 0.3333, 0.5, 0.1222], ["C", 0.5, 0.8333, 0.1222], ["C", 0.5, 0.3333, 0.1222], ["C", 0.6667, 0.6667, 0.1222], ["C", 0.8333, 0.0, 0.1222], ["C", 0.6667, 0.1667, 0.1222], ["C", 0.8333, 0.5, 0.1222], ["C", 0.0, 0.8333, 0.1222], ["C", 0.0, 0.3333, 0.1222], ["Si", 0.1667, 0.6667, 0.1629], ["Si", 0.3333, 0.0, 0.1629], ["Si", 0.1667, 0.1667, 0.1629], ["Si", 0.3333, 0.5, 0.1629], ["Si", 0.5, 0.8333, 0.1629], ["Si", 0.5, 0.3333, 0.1629], ["Si", 0.6667, 0.6667, 0.1629], ["Si", 0.8333, 0.0, 0.1629], ["Si", 0.6667, 0.1667, 0.1629], ["Si", 0.8333, 0.5, 0.1629], ["Si", 0.0, 0.8333, 0.1629], ["Si", 0.0, 0.3333, 0.1629], ["C", 1.0, 0.5, 0.1764], ["C", 0.1667, 0.8333, 0.1764], ["C", 0.0, 0.0, 0.1764], ["C", 0.1667, 0.3333, 0.1764], ["C", 0.3333, 0.6667, 0.1764], ["C", 0.3333, 0.1667, 0.1764], ["C", 0.5, 0.5, 0.1764], ["C", 0.6667, 0.8333, 0.1764], ["C", 0.5, 1.0, 0.1764], ["C", 0.6667, 0.3333, 0.1764], ["C", 0.8333, 0.6667, 0.1764], ["C", 0.8333, 0.1667, 0.1764], ["Si", 1.0, 0.5, 0.2172], ["Si", 0.1667, 0.8333, 0.2172], ["Si", 0.0, 0.0, 0.2172], ["Si", 0.1667, 0.3333, 0.2172], ["Si", 0.3333, 0.6667, 0.2172], ["Si", 0.3333, 0.1667, 0.2172], ["Si", 0.5, 0.5, 0.2172], ["Si", 0.6667, 0.8333, 0.2172], ["Si", 0.5, 1.0, 0.2172], ["Si", 0.6667, 0.3333, 0.2172], ["Si", 0.8333, 0.6667, 0.2172], ["Si", 0.8333, 0.1667, 0.2172], ["C", 0.1667, 0.6667, 0.2308], ["C", 0.3333, 0.0, 0.2308], ["C", 0.1667, 0.1667, 0.2308], ["C", 0.3333, 0.5, 0.2308], ["C", 0.5, 0.8333, 0.2308], ["C", 0.5, 0.3333, 0.2308], ["C", 0.6667, 0.6667, 0.2308], ["C", 0.8333, 0.0, 0.2308], ["C", 0.6667, 0.1667, 0.2308], ["C", 0.8333, 0.5, 0.2308], ["C", 0.0, 0.8333, 0.2308], ["C", 0.0, 0.3333, 0.2308], ["H", 0.1667, 0.6667, 0.2539], ["H", 0.3333, 0.0, 0.2539], ["H", 0.1667, 0.1667, 0.2539], ["H", 0.3333, 0.5, 0.2539], ["H", 0.5, 0.8333, 0.2539], ["H", 0.5, 0.3333, 0.2539], ["H", 0.6667, 0.6667, 0.2539], ["H", 0.8333, 0.0, 0.2539], ["H", 0.6667, 0.1667, 0.2539], ["H", 0.8333, 0.5, 0.2539], ["H", 0.0, 0.8333, 0.2539], ["H", 0.0, 0.3333, 0.2539], ["N", 0.5382, 0.1958, 0.7489], ["La", 0.3103, 0.0454, 0.9337], ["O", 0.4302, 0.151, 0.8425], ["O", 0.817, 0.0416, 0.7258], ["O", 0.4287, 0.9763, 0.69], ["N", 0.5122, 0.388, 0.6931], ["O", 0.832, 0.6155, 0.8349], ["La", 0.0271, 0.5803, 0.8078], ["La", 0.8426, 0.8168, 0.9292], ["O", 0.1033, 0.2024, 0.6907], ["O", 0.754, 0.9684, 0.9138], ["La", 0.1104, 0.6289, 0.9318], ["N", 0.1088, 0.6308, 0.8589], ["O", 0.5762, 0.643, 0.911], ["N", 0.4557, 0.7545, 0.8628], ["La", 0.5722, 0.009, 0.7281], ["La", 0.7071, 0.4376, 0.944], ["O", 0.663, 0.7276, 0.8157], ["La", 0.4532, 0.5932, 0.7292], ["La", 0.6234, 0.6147, 0.6601], ["O", 0.9908, 0.0014, 0.9627], ["La", 0.8338, 0.0142, 0.6608], ["O", 0.487, 0.7966, 0.7557], ["N", 0.255, 0.3678, 0.7495], ["Hf", 0.9994, 0.8108, 0.6529], ["La", 0.523, 0.1875, 0.6599], ["O", 0.5346, 0.5059, 0.9664], ["La", 0.4863, 0.7934, 0.8053], ["N", 0.8308, 0.3191, 0.6948], ["La", 0.285, 0.3668, 0.7998], ["La", 0.6211, 0.268, 0.7957], ["N", 0.0461, 0.1352, 0.8228], ["O", 0.8705, 0.2031, 0.6266], ["N", 0.709, 0.0088, 0.8288], ["O", 0.244, 0.5442, 0.8157], ["N", 0.0099, 0.002, 0.6323], ["La", 0.7164, 0.4258, 0.7248], ["N", 0.3576, 0.2116, 0.9638], ["La", 0.3167, 0.2077, 0.7226], ["N", 0.1663, 0.4999, 0.6147], ["O", 0.5349, 0.4318, 0.8006], ["La", 0.9658, 0.2062, 0.9303], ["O", 0.1666, 0.8328, 0.963], ["Hf", 0.9696, 0.6989, 0.8702], ["La", 0.6412, 0.2632, 0.8738], ["O", 0.2793, 0.8403, 0.8075], ["O", 0.8436, 0.1841, 0.8765], ["O", 0.4877, 0.0013, 0.9632], ["La", 0.6034, 0.5876, 0.8658], ["N", 0.8544, 0.8144, 0.6826], ["O", 0.2048, 0.4964, 0.9045], ["O", 0.8551, 0.3401, 0.8206], ["O", 0.3252, 0.657, 0.9627], ["La", 0.2166, 0.1603, 0.8648], ["O", 0.1555, 0.3348, 0.9641], ["O", 0.6834, 0.6396, 0.7472], ["O", 0.4491, 0.6779, 0.6848], ["O", 0.7972, 0.8399, 0.8679], ["O", 0.8323, 0.6642, 0.9657], ["O", 0.1348, 0.8567, 0.897], ["La", 0.1801, 0.975, 0.7907], ["O", 0.0694, 0.901, 0.8428], ["O", 0.4549, 0.487, 0.6245], ["O", 0.0752, 0.6811, 0.673], ["O", 0.1442, 0.9908, 0.7434], ["Hf", 0.2625, 0.5612, 0.8634], ["N", 0.945, 0.464, 0.9604], ["La", 0.3162, 0.8977, 0.8587], ["Hf", 0.8828, 0.8951, 0.8257], ["O", 0.808, 0.1489, 0.9655], ["O", 0.1616, 0.1724, 0.9094], ["Hf", 0.8936, 0.193, 0.8353], ["La", 0.897, 0.8739, 0.7325], ["La", 0.2232, 0.2732, 0.6463], ["O", 0.5348, 0.0239, 0.8893], ["O", 0.675, 0.8223, 0.9659], ["La", 0.9185, 0.4492, 0.652], ["O", 0.6878, 0.3414, 0.6268], ["N", 0.9304, 0.825, 0.7878], ["O", 0.5038, 0.3008, 0.9036], ["O", 0.1733, 0.8258, 0.6252], ["Hf", 0.7354, 0.6159, 0.7883], ["La", 0.5214, 0.8351, 0.9358], ["La", 0.3553, 0.411, 0.9319], ["O", 0.3375, 0.4163, 0.8568], ["Hf", 0.6711, 0.9468, 0.8732], ["O", 0.4967, 0.9905, 0.6285], ["La", 0.9983, 0.2775, 0.7231], ["La", 0.3274, 0.7818, 0.6593], ["O", 0.6644, 0.8289, 0.6292], ["N", 0.8434, 0.651, 0.6306], ["N", 0.8298, 0.5671, 0.9016], ["N", 0.8125, 0.4835, 0.7746], ["N", 0.3454, 0.1723, 0.6304]]}, "definitions": "The barrier for holes is the channel's valence edge less the insulator's, and that for electrons is the insulator's conduction edge less the channel's. By our own rule, the glass's valence edge passes over one filled level for every 20 anions, which in oxides usually puts it 0.2 to 0.7 eV under the highest, and with nitrogen can put it further. Its conduction edge passes over up to as many empty levels that are spread over fewer than ten atoms.", "run_times": ["r²SCAN and HSE06 on the channel's crystal (8 atoms): 8 s on 16 vCPUs (Intel Xeon).", "melt, quench and vibrations of the glass with PET-MAD, 6 runs (96 atoms): 1,266 to 2,135 s each on 4 vCPUs (AMD EPYC).", "r²SCAN relaxation of the glass in the DFT code, 6 runs (96 atoms): 408 to 1,377 s each on 16 vCPUs (Intel Xeon).", "levels of the glass in the DFT code, once with HSE06 and twice with dielectric-dependent PBE0, 6 runs (96 atoms): 496 to 1,705 s each on 16 vCPUs (Intel Xeon).", "melt and quench of the insulator on the channel with PET-MAD, 10 runs (262 atoms): 794 to 2,759 s each on 16 vCPUs (AMD EPYC, Intel Xeon).", "r²SCAN relaxation of the stack in the DFT code, 10 runs (358 atoms): 247 to 1,007 s each on 16 vCPUs (Intel Xeon)."]}